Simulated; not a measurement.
{"formula": "Mo0.476V0.524Si2", "space_group": "P6_222", "property": "random alloy", "of": {"alloy": "Mo1-xVxSi2", "x": 0.524}, "method": {"name": "r²SCAN on a special quasirandom cell of 63 atoms, at 0 K and without the entropy of mixing", "program": "The DFT code, and icet 4.0 for the arrangement", "known_error": "We have no test on such alloys, and in our tests on eight alloys of two metals, the mixing energy missed the measured or fitted one by 17 meV per atom on average, and by 48 in Cu–Au."}, "notes": ["The distances are means over each shared site's 10 nearest atoms.", "The formation energy is relative to bcc Mo, bcc V and diamond Si."], "structure": {"cell": {"a": 4.574, "c": 6.406}, "sites": [[{"Mo": 0.476, "V": 0.524}, "3c", 0.5, 0, 0], ["Si", "6i", 0.1625, 0.325, 0]], "relaxed_in": "r²SCAN", "starting_structure": "one between the relaxed MoSi2 and VSi2, both begun in the structure of MoSi2, which is a calculated one from the Materials Project"}, "values": {"mixing_energy_meV_per_atom": -1.9, "interaction_parameter_eV_per_shared_site": -0.022, "formation_energy_eV_per_atom": -0.455, "net_spin_moment_μB_per_atom": 0.01, "density_g_per_cm3": 5.52, "volume_Å3_per_atom": 12.9, "volume_above_vegards_law_percent": 0.2, "mean_nearest_neighbour_distances_Å": {"Mo–Si": 2.61, "V–Si": 2.58}}, "ground_state": {"method": "r²SCAN", "program": "dft", "energy_above_hull_meV_per_atom": 13}, "notes_on_the_results": {"notes": ["The cell has no gap in r²SCAN, so HSE06 wasn't run.", "Among measured and predicted phases the hull is of VSi2 (P6_222) and MoSi2 (I4/mmm), and lies 15 meV per atom below the end members in this structure, from which the mixing energy is taken.", "The mixing energy takes the end members on the cell's own k-points, and would be −1.8 meV per atom with them on their usual meshes. In our tests on small cells of metals, the k-points left errors of up to 4 meV per atom in the mixing energy.", "The cell's spins were started in the ferromagnetic order that was found for VSi2. No other start was tried, so a lower state may exist, and a real alloy's spins may be disordered. The mixing energy is taken from each end member's own lowest state, which for MoSi2 has no moments.", "The structure is the supercell's average, in MoSi2's symmetry, and the atoms lie up to 0.06 Å from its sites. A learned potential took the relaxation's first steps, and DFT finished it."]}, "run_times": {"this_property": ["r²SCAN single point, 3 runs (9 atoms): from 5 s (100 k-points, spin-polarised) to 56 s (784 k-points) on 4 vCPUs, summing to 68 s.", "r²SCAN relaxation (9 atoms, 245 k-points, 5 steps): 14 s on 4 vCPUs (AMD EPYC 7R43).", "r²SCAN single point with band energies, 2 runs (9 atoms, 245 k-points): 5 s (bands at 11 k-points) and 9 s (bands at 95 k-points) on 4 vCPUs (AMD EPYC 9R45).", "The learned potential PET-OMat, first guess at the structure, which DFT may not use (9 atoms): 6 s on 4 vCPUs (AMD EPYC).", "r²SCAN single point, 10 runs: from 7 s (9 atoms, 384 k-points, light settings) to 2.7 min (9 atoms, 784 k-points, spin-polarised) on 4 vCPUs (Intel Xeon), summing to 6.0 min.", "r²SCAN single point, 4 runs (spin-polarised): from 9 s (18 atoms, 192 k-points, light settings) to 11 min (63 atoms, 112 k-points) on 16 vCPUs (Intel Xeon), summing to 12 min.", "r²SCAN relaxation (9 atoms, 384 k-points, 5 steps): 18 s on 4 vCPUs (Intel Xeon).", "r²SCAN relaxation, 2 runs: 6 s (9 atoms, 968 k-points, 4 steps) and 3.4 min (63 atoms, 45 k-points, spin-polarised, 5 steps) on 16 vCPUs (Intel Xeon).", "r²SCAN single point with band energies (9 atoms, 968 k-points, bands at 182 k-points, spin-polarised): 17 s on 16 vCPUs (Intel Xeon).", "The learned potential PET-OMat, relaxations of the shaken end members, with the choice of their supercell (63 atoms): 14 s on 4 vCPUs (AMD EPYC).", "icet and the learned potential PET-OMat, search for a special quasirandom structure, and its relaxation to start DFT from (63 atoms): 15 s on 4 vCPUs (AMD EPYC).", "Together these used 4.7 vCPU-hours.", "Its runs, timed or not, include those on its pure end members."]}}